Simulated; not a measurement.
{"formula": "Sr2Ru12P7", "space_group": "P-6", "property": "optical response and colour of a metal", "method": {"name": "r²SCAN", "program": "dft", "known_error": "In our tests on 21 metals, its reflectance near 633 nm missed the measured one by 4 percentage points in the median, but by 19 to 28 in copper, TiN and AuAl₂, and in an earlier test by 38 in VN."}, "notes": ["The spectrum is that of independent particles, without local fields or spin–orbit coupling. The free electrons' damping isn't calculated, but taken as 0.1 eV. The transitions between bands are smeared by 0.1 eV, and their lifetimes, which would smooth peaks and dips, are left out.", "A reflectance is a flat surface's at normal incidence, and the colour is that of its mirror reflection in daylight. They and ε are means over polarisations. The film is free-standing and has that mean ε, and the sunlight is AM1.5G. The sphere is far smaller than the wavelength, and a value for a range is a mean over photon energy.", "The lowest plasmon is taken as the first energy at which ε₁ rises through zero with an ε₂ under 2, or under 5 if that zero is sharp. The strongest peak of energy loss can lie far higher. Over 8 eV ε₁ often grazes zero, so the plasmon can be many eV wide, and another zero could have counted. Its energy hasn't been tested against measurement."], "values": {"unscreened_plasma_energy_of_free_electrons_eV": 1.69, "least_unscreened_plasma_energy_over_polarisations_eV": 1.05, "polarisation_of_plasmon_and_onset": "along c", "lowest_plasmon_eV": 21.22, "interband_onset_eV": null, "reflectance_percent": {"450 nm": 50, "550 nm": 52, "633 nm": 55, "650 nm": 55}, "permittivity_at_633_nm": {"ε1": 2.8, "ε2": 24}, "interband_ε2": {"0.5 eV": 67, "0.75 eV": 43, "1 eV": 30, "1.25 eV": 31, "1.5 eV": 31, "2 eV": 23, "3 eV": 16, "5 eV": 7.9}, "colour_CIELAB": {"L*": 77, "a*": 1, "b*": 2, "C*": 3}, "sunlight_absorbed_by_an_opaque_piece_percent": 45, "daylight_through_a_10_nm_film_percent": 21, "width_of_hyperbolic_range_eV": 0.0, "absorption_of_a_small_sphere_in_water_um2_per_um3": {"400 to 700 nm": 13, "700 to 1350 nm": 4.2}, "mean_interband_ε2_from_800_to_2500_nm": 38}, "structure": {"cell": {"a": 9.452, "c": 3.957}, "sites": [["Sr", "1a", 0, 0, 0], ["Sr", "1d", "1/3", "2/3", 0.5], ["Ru", "3j", 0.0864, 0.3948, 0], ["Ru", "3j", 0.399, 0.2245, 0], ["Ru", "3k", 0.0576, 0.7699, 0.5], ["Ru", "3k", 0.5484, 0.1299, 0.5], ["P", "1e", "2/3", "1/3", 0], ["P", "3j", 0.086, 0.6449, 0], ["P", "3k", 0.2739, 0.0477, 0.5]], "relaxed_in": "r²SCAN", "starting_structure": "a calculated one from the Alexandria database"}, "ground_state": {"method": "r²SCAN", "program": "dft", "energy_above_hull_meV_per_atom": 40, "magnetic_order": "none"}, "notes_on_the_results": {"notes": ["The free electrons' plasma energy is 1.69 eV (1.1 across c and 2.5 along c). The plasmon is given for light polarised along c, where the crystal conducts best. That polarisation's ε₁ first rises through zero at 0.96 eV, but with an ε₂ of 26 that is too damped to count as a plasmon. The lowest zero that is sharp, or has little loss, is the plasmon at 21.22 eV.", "For light polarised along c, the ε₂ of the transitions between bands is already over 1 at 0.3 eV, the lowest energy that is looked at, so no onset is given. A clear window, in which it stays under 1 just above the plasmon, is looked for only where the plasmon lies under 5 eV.", "At 633 nm, depending on the polarisation, it reflects 57% across c and 50% along c, a contrast of 7 points.", "The absorption of a small sphere of it in water has no strong, clear peak between 0.5 and 5 eV, but rises to 58 μm² per μm³ by 5 eV. The sphere's plasmon needs ε₁ near −3.5 and a small ε₂.", "From 0.3 eV, the lowest energy that is looked at, to 0.96 eV, ε₁ is negative for one polarisation and positive for another, and that is the widest of several such stretches. But to count as hyperbolic it has to be larger in size than ε₂ in both, and no such range is 0.05 eV wide. Within that stretch it comes nearest at 0.56 eV, where ε is 15 + 60i across c and −16 + 65i along c."]}, "run_times": {"this_property": ["r²SCAN single point with independent-particle optics (21 atoms, 275 k-points, 290 bands, k·p interpolation between the k-points): 66 s on 16 vCPUs (AMD EPYC)."]}}